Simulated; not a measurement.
{"film": "amorphous In–Ga oxide (In:Ga = 1:1)", "defect": "an oxygen vacancy", "method": "Plane-wave PAW DFT in VASP 6.6.1, with the potentials In_d, Ga_d_GW, Zn, O and H, at 450 eV, in a periodic amorphous cell of about 72 metal atoms, made self-consistent at the one k-point (¼, ¼, ¼). Each run begins with a rough one in PBEsol, which in a charged cell gives a BRMIX warning, as it starts from neutral atoms. Every run is a single point at a structure that r²SCAN relaxed in our DFT code, in a cell that a learned potential had quenched. A defect's structure is a minimum from a search about one site. It needn't be the lowest there, nor its charge the stable one. The cell has one defect for about 100 O, and a uniform background cancels any charge. Its O are matched to the perfect film's by the least movement, which also names any vacant site, and a distance from the defect is from the nearest of that site and its H. r²SCAN and LAK are meta-GGAs, and HSE06 is a screened hybrid. A shift is a core electron's binding energy, as XPS sees it, less its element's mean in the perfect cell. An initial-state shift has no hole, and is that of the depth of r²SCAN's 1s level, for the metals too. A shift with the hole comes from the cost in total energy of taking an electron from one atom's O 1s, In 3d, Ga 2p or Zn 2p shell and out of the cell, while the valence electrons relax, without spin, and the atoms and the other core electrons are held. That cost less the 1s level's depth is set against its mean over eight O, or two atoms of that metal, drawn at random from the perfect cell, and the difference is added to the initial-state shift. A defect's cell is aligned with the perfect one on the levels of the half of the atoms that lie furthest from the defect. The atoms described are any hydroxyl's O, the nearest metal to any H on metal and, where electrons are trapped, the nearby metal or pair of metals whose spheres gain most s electrons in r²SCAN. Beside an H, those must also match the metals that hold the electrons in our DFT code. If that leaves no O or no metal, the most changed one is added, which is that within 4 Å whose 1s level the defect moves most, up or down. In, Ga and Zn count as bonded to O within 2.65, 2.35 and 2.5 Å, and to H within 2.45, 2.2 and 2.25, and H to O within 1.3.", "film's_making": "The film is modelled by 8 cubic, periodic and stoichiometric cells of 180 atoms, with no surface and no hydrogen of their own. A learned potential cooled each from a melt, at 10 K/ps from 1,900 to 700 K, at no pressure. r²SCAN relaxed the cells to zero pressure, though a cube keeps a shear stress of about 1 GPa, and aged them: it put a vacancy (neutral, and +2) or a proton at each O, or a hydride beside each metal atom, relaxed, undid that and relaxed again, and kept any form that was over 0.04 eV lower with no O–O or metal–metal bond. A wider search can still find lower ones. A sputtered or ALD film isn't made so, and its structure may differ.", "known_errors": "An initial-state shift can have the wrong sign beside a defect: in our first 450 or so defects, r²SCAN's hole added 0.4 to 1.0 eV at a hydroxyl, and took 0.3 to 1.0 eV from a metal with trapped electrons, 0.2 ± 0.1 from a hydride's metal and 0.1 ± 0.2 from an O beside a vacancy. Beside a charged defect that was alone, with no free carriers, the shifts would be roughly 0.2 eV higher for each positive charge and lower for each negative one, which can be 100% of them, and that isn't added. The few drawn atoms leave the zero of the shifts with a hole unsure by about 0.04 eV, or 8% of a shift of 0.5 eV. In five defects' cells, a cutoff of 600 eV or four k-points moved r²SCAN's shifts by at most 0.01 eV, or 2% of their mean size. Between gases, such shifts were within about 5% of those of PySCF with all electrons, though each metal had only two or three gases. No larger cell was tried, and no second code has repeated a film.", "lab_check": "Against hydroxyls' measured O 1s shifts in eight crystalline hydroxides and oxyhydroxides, r²SCAN's were 14% (0.16 eV) off on average, mostly too small, which passes our bar of 25%. LAK's and HSE06's were 12% off. In amorphous InGaZnO₄, ZnGa₂O₄ and ZnAl₂O₄, seven separations of O 1s from a metal's line, less the same in that metal's own oxide, were 92% (0.23 eV) off in r²SCAN, which misses that bar, though the sources themselves scatter by 0.1 to 0.3 eV. The shifts of metal–metal bonds in GaSe and InSe had the right sign and were 33% too small, but are too few for a test. No shift at a vacancy or a hydride was checked.", "series": "XPS shifts: oxygen vacancies in amorphous In–Ga oxide (In:Ga = 1:1)", "cell": {"name": "cell 3, site 133", "atoms_with_no_defect": "In36 Ga36 O108", "side_Å": 13.2, "film's_density_g/cm³": 6.02}, "charge": "0", "metals_about_the_vacant_site_in_the_perfect_film": "In2Ga", "atoms_within_4_Å_of_the_defect_or_described_below,_by_their_numbers_in_this_cell,_xyz_in_Å": "the vacant site: 0.00 0.00 0.00; In 26: 0.91 0.95 0.82; In 12: 0.84 -0.96 -1.31; Ga 41: -2.00 -1.01 0.19; O 159: -1.06 -2.06 -0.98; O 140: -2.44 0.67 -0.63; O 78: -1.64 -0.95 1.98; O 77: 1.41 -0.93 2.18; O 174: 0.63 3.01 -0.14; O 92: 3.00 1.09 0.18; O 95: 0.29 1.82 2.62; O 135: 2.60 -1.88 -0.29; O 143: -0.78 0.12 -3.15; O 151: 2.19 0.23 -2.72; Ga 61: -2.42 0.71 -2.53; Ga 52: 2.87 -1.79 1.49; In 24: -0.03 -2.20 3.01; Ga 43: 3.42 1.11 -1.61; O 124: 1.34 -2.55 -2.70", "atoms": [{"line": "O 1s of atom 140", "is": "the most changed O within 4 Å", "neighbours_(and_how_many_O_each_metal_has)": "Ga at 1.86 Å (4 O), Ga at 1.90 Å (4 O), Ga at 1.92 Å (4 O)", "from_the_defect_Å": 2.61, "in_the_perfect_film": "Ga at 1.83 Å (4 O), Ga at 1.86 Å (4 O), Ga at 1.96 Å (5 O)", "moved_from_there_Å": 0.08, "initial-state_shift_in_r²SCAN_eV": 1.01, "of_which_the_change_from_the_perfect_film_eV": 0.55, "shift_with_the_hole_eV": {"r²SCAN": 1.2, "LAK": 1.2, "HSE06": 1.23}}, {"line": "In 3d of atom 26", "is": "a metal with a share of the trapped electrons", "neighbours": "O at 2.09, 2.19, 2.29 and 2.38 Å; nearest metal In at 2.87 Å", "from_the_defect_Å": 1.55, "in_the_perfect_film": "O at 2.03, 2.09, 2.12, 2.26, 2.41 and 2.47 Å; nearest metal Ga at 3.03 Å", "moved_from_there_Å": 0.51, "s_electrons_gained_in_r²SCAN": 0.12, "initial-state_shift_in_r²SCAN_eV": 0.04, "of_which_the_change_from_the_perfect_film_eV": 0.31, "shift_with_the_hole_eV": {"r²SCAN": -0.56, "LAK": -0.61, "HSE06": -0.61}}, {"line": "In 3d of atom 12", "is": "a metal with a share of the trapped electrons", "neighbours": "O at 2.17, 2.21, 2.23 and 2.29 Å; nearest metal In at 2.87 Å", "from_the_defect_Å": 1.83, "in_the_perfect_film": "O at 2.02, 2.09, 2.16, 2.19, 2.21 and 2.61 Å; nearest metal Ga at 3.05 Å", "moved_from_there_Å": 0.22, "s_electrons_gained_in_r²SCAN": 0.11, "initial-state_shift_in_r²SCAN_eV": 0.21, "of_which_the_change_from_the_perfect_film_eV": 0.42, "shift_with_the_hole_eV": {"r²SCAN": -0.38, "LAK": -0.4, "HSE06": -0.43}}], "other_atoms_within_4_Å": {"columns": "the atom (and its neighbours), its distance from the defect in Å, its initial-state shift in r²SCAN, and the change in that from the perfect film, in eV", "rows": ["Ga 41 (4 O, was 5 O) 2.25 0.41 0.58", "O 159 (InGa2) 2.51 0.41 0.51", "O 78 (In2Ga) 2.73 0.31 0.41", "O 77 (In2Ga, was In3Ga) 2.76 -0.27 -0.25", "O 174 (InGa2) 3.08 -0.40 -0.04", "O 92 (In2Ga) 3.20 -0.33 -0.18", "O 95 (In2Ga) 3.20 -0.38 -0.37", "O 135 (In2Ga) 3.22 -0.16 -0.17", "O 143 (In2Ga, was In3Ga) 3.24 0.48 -0.07", "O 151 (In3Ga) 3.50 0.39 -0.21", "Ga 61 (4 O) 3.57 0.37 0.17", "Ga 52 (4 O) 3.69 0.06 -0.11", "In 24 (5 O) 3.73 0.05 -0.02", "Ga 43 (4 O) 3.94 -0.09 -0.07", "O 124 (In4) 3.95 -0.15 -0.19"]}, "initial-state_shifts_in_r²SCAN_of_the_cell's_107_O": {"mean_change_from_the_perfect_film_of_the_11_within_4_Å_eV": 0.0, "greatest_eV": {"here": 1.01, "at_the_same_sites_in_the_perfect_film": 0.81}, "number_over_+0.8_eV": {"here": 2, "at_the_same_sites_in_the_perfect_film": 1}}, "mean_seconds_for_one_hole_on_16_vCPUs,_with_the_last_two_starting_from_r²SCAN's_orbitals": {"the start in PBEsol": 216, "r²SCAN": 379, "LAK": 507, "HSE06": 2455}, "run_times": ["r²SCAN ground state, with core levels and field gradients, in VASP, 2 runs (179 to 180 atoms): 501 to 666 s each on 16 vCPUs (Intel Xeon).", "single points with a core hole in r²SCAN, then LAK, then HSE06, in VASP, 3 runs (179 atoms): 2,460 to 4,242 s each on 16 vCPUs (Intel Xeon).", "LAK ground state, with core levels and field gradients, in VASP (179 atoms): 793 s on 16 vCPUs (AMD EPYC).", "HSE06 ground state, with core levels and field gradients, in VASP (179 atoms): 3,082 s on 16 vCPUs (Intel Xeon)."]}